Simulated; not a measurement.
{"property": "core-level binding energies and their shifts (XPS)", "surface": "bare α-Al₂O₃(0001)", "species": "SiHMe3 (trimethylsilane), adsorbed whole. 1 of its H is bonded to 1 Al of the surface.", "structure_from": "r²SCAN+rVV10 in our DFT code relaxed it, after a search with a learned potential. It's the lowest structure found in which the adsorbate stays whole, but the search also met a lower product of a reaction. In that functional it lies at -0.98 eV from the clean slab and the free adsorbate.", "series": ["Core levels after adsorption of trimethylsilyl compounds, Me3SiX, on bare α-Al₂O₃(0001), changing the group X", "Core levels after adsorption of the methylsilanes on bare α-Al₂O₃(0001), changing the number of methyl groups", "Core levels after adsorption of SiHMe3 on bare oxides, changing the oxide", "Core levels after adsorption of SiHMe3 on α-Al₂O₃(0001), changing how the surface is ended"], "slab": "The slab was cut from the bulk crystal, with 4 Al–O₃–Al layers, of which the lowest is held. Its back is bare and relaxed. Here its cell has 56 Al, 84 O, Si, 10 H and 3 C in all, on 1.37 nm², which makes 0.73 of the added species per nm².", "definition": "A binding energy is the energy that takes one electron out of that atom's core shell, with the other electrons relaxed and the nuclei held, as in the main line of an X-ray photoelectron spectrum (XPS). It counts from the clean face's vacuum level, with the substrate's own lines held where they are on the clean face, as spectra are aligned in practice. A measured spectrum counts from the sample's Fermi level, and so lies several eV lower, so it's the distances between the lines here, the substrate's included, that compare with one. A shift is this line less the other, so that a positive one is a higher binding energy. Its initial-state part is the change in the depth of the shell's Kohn–Sham level without a hole, and its final-state part is the rest, which is negative where the hole is better screened. Satellites, multiplets and vibrations are left out.", "method": "Plane-wave PAW DFT in VASP 6.6.1, in r²SCAN, HSE06 and PBEsol, all on that one structure, with a cutoff of 450 eV, real-space projectors, Gaussian smearing of 0.05 eV, the Γ point, and the Coulomb kernel cut off across the vacuum. The PAW files are Al_GW, O, Si_GW, H and C. Each energy is the difference of two self-consistent total energies, with and without the hole (ΔSCF). The hole is spherical and has no spin, and the rest of the core is frozen. The runs have no spin. The electron leaves the slab. Our own classical correction turns the thin slab, with a hole in every cell, into a thick solid with one hole. It treats the hole as a charge in a layered dielectric (after Komsa and Pasquarello, Phys. Rev. Lett. 110, 095505, 2013), whose permittivity is the slab's own answer to a field in r²SCAN. With a hole the bands' fillings are held, with few or no empty bands, so VASP's warnings of too few bands and of their order are expected. The energy is minimised until a step gains under 3 meV, or for at most 16 steps (twice, if those still gain over 30), in PBEsol from the ground state's orbitals, and then in each other functional from the last one's. That aims at the state which grows out of the ground state, though where the hole pulls an empty level down, electrons can drift into it. Charges are Bader's, from critic2, and count the hole's own. They're only a rough guide to a shift, since a hole makes its atom's basin swell, and the border between two atoms of one element moves easily. So a species' gain of Bader electrons overstates what the hole draws from the slab, most of all where its atom is bonded to the surface. A bond here is a distance within about 0.4 Å of the sum of two covalent radii.", "scale": "The calculation gives only differences, so each functional is made to match one measured line of each element, which no shift depends on: Si 2p3/2 at 107.1 eV in SiH4 gas (our estimate from the 107.3 eV that Ozaki et al., 2016 give for Si 2p, which we take for the doublet's centre); C 1s at 290.84 eV in CH4 gas (as given by Wang and Chong, 2025); Al 2p3/2 at 72.7 eV from the Fermi level in aluminium (as given by Preobrajenski et al., 2021), with HSE06 made to match r²SCAN on AlCl3 gas instead; O 1s at 539.9 eV in H2O gas (as given by Ozaki et al., 2016). ", "known_errors": "Our lab check was on OH, water and small molecules on oxides, half of them on TiO₂. r²SCAN missed 14 measured shifts between two lines of one element in one sample by 0.30 eV on average, or 11% of their mean size (HSE06 by 0.31 eV and PBEsol by 0.29 eV), and by 1.1 at most, and had the right sign in 14 of the 14 of 0.2 eV or more. It missed 4 distances between lines of unlike elements by 0.34 eV on average, or 0.16% (HSE06 by 0.26 eV and PBEsol by 0.53 eV), and by 0.5 at most. That met our own marks. It had no case like this one, with such a species on this sort of substrate, so these values' errors may be larger. The scale of Al is set in a metallic crystal, and carries over to other materials less well. On such scales r²SCAN's binding energies of gases were off from measurements by -0.1 to +0.1 eV for Sn, -1.2 to -0.3 eV for Ti, -1.1 to -0.3 eV for Cr, +0.3 to +0.4 eV for Fe and +0.2 to +0.9 eV for Co (at most 0.3%), and no other element was tested. A distance between such a line and another element's has that error too, and shifts between like compounds should be surer. On the molecules by which we chose the PAW files, r²SCAN's shifts differed on average from those of all-electron PySCF, whose whole core relaxes, by 0.18 eV for Si (7%; 6 molecules; 0.11 eV in the final-state part alone), 0.05 eV for C (1%; 10 molecules; 0.03 eV in the final-state part alone), 0.15 eV for Al (6%; 6 molecules; 0.09 eV in the final-state part alone) and 0.03 eV for O (2%; 8 molecules; 0.05 eV in the final-state part alone). In tests on a few insulators and semiconductors, a line moved by 0.03 eV on average and 0.16 at most with the holes twice as far apart, at the same coverage (21 holes, in PBEsol); by 0.03 eV on average and 0.10 at most with a thicker slab (9 holes, in PBEsol); by 0.01 eV on average and 0.08 at most with a finer k-mesh (15 holes, in PBEsol); by 0.03 eV on average and 0.13 at most with a cutoff of 600 eV and exact projectors (9 holes, in r²SCAN). Between our thin slabs of one compound, the distance of the substrate's own lines from each other varies by up to about 0.4 eV (0.7 in SrTiO₃). No shift of a surface species from a free molecule was checked against measurements, and such a one also has the error of the face's vacuum level. The lines are for this coverage, and include the field of the species in the other cells. In three PBEsol tests outside metals, a quarter of the coverage moved a line by 0.14 to 0.37 eV, or 14 to 27% of the species' change to the vacuum level. A line also depends on its structure: bonds 0.02 Å shorter moved one molecule's Hf 4f by 0.22 eV.", "substrate": {"about": "Its own lines are of a hole on one atom near the clean slab's middle, which is only 3 Å under its outermost atoms, moved by their initial-state shifts to the mean of that element's atoms there.", "binding_energy_eV": {"Al 2p3/2": {"r²SCAN": 78.69, "HSE06": 78.57, "PBEsol": 78.47}, "O 1s": {"r²SCAN": 535.34, "HSE06": 535.24, "PBEsol": 535.46}}, "electronic_permittivity_in_the_slab's_middle_in_r²SCAN": 3.2, "change_of_the_vacuum_level_from_the_clean_face's_in_r²SCAN_eV": -0.57}, "lines": [{"line": "Si 2p3/2", "atom": "Si1", "which_is": "Si in SiHMe3, bonded to H and 3 C", "atoms_like_it_with_itself": 1, "bond_lengths_ang": {"H": [1.54], "C": [1.85, 1.85, 1.86]}, "height_over_the_clean_face's_outermost_heavy_atom_ang": 3.1, "binding_energy_eV": {"r²SCAN": 106.33, "HSE06": 106.38, "PBEsol": 106.29}, "shifts": [{"from": "free SiHMe3's Si bonded to H and 3 C", "eV": {"r²SCAN": 0.37, "HSE06": 0.4, "PBEsol": 0.29}, "initial-state_part_in_r²SCAN_eV": 1.35, "final-state_part_in_r²SCAN_eV": -0.98}], "in_r²SCAN": {"bader_charge_without_and_with_the_hole_e": [2.75, 1.79], "species'_gain_of_bader_electrons_with_the_hole": 0.11, "correction_for_the_hole's_images_already_included_eV": 2.65}}, {"line": "C 1s", "atom": "C2", "which_is": "C in SiHMe3, bonded to 3 H and Si", "atoms_like_it_with_itself": 3, "bond_lengths_ang": {"H": [1.09, 1.09, 1.09], "Si": [1.85]}, "height_over_the_clean_face's_outermost_heavy_atom_ang": 3.0, "binding_energy_eV": {"r²SCAN": 289.61, "HSE06": 289.63, "PBEsol": 289.62}, "shifts": [{"from": "free SiHMe3's C bonded to 3 H and Si", "eV": {"r²SCAN": -0.31, "HSE06": -0.31, "PBEsol": -0.36}, "initial-state_part_in_r²SCAN_eV": 0.62, "final-state_part_in_r²SCAN_eV": -0.93}], "in_r²SCAN": {"bader_charge_without_and_with_the_hole_e": [-0.82, -1.45], "species'_gain_of_bader_electrons_with_the_hole": 0.07, "range_of_the_like_atoms'_initial-state_shifts_from_this_one_eV": [-0.06, 0.25], "correction_for_the_hole's_images_already_included_eV": 2.65}}, {"line": "Al 2p3/2", "atom": "Al3", "which_is": "surface Al bonded to 3 O and H", "atoms_like_it_with_itself": 1, "bond_lengths_ang": {"O": [1.71, 1.71, 1.71], "H": [1.79]}, "height_over_the_clean_face's_outermost_heavy_atom_ang": 0.3, "binding_energy_eV": {"r²SCAN": 78.55, "HSE06": 78.51, "PBEsol": 78.42}, "shifts": [{"from": "the substrate's own line", "eV": {"r²SCAN": -0.14, "HSE06": -0.06, "PBEsol": -0.05}, "initial-state_part_in_r²SCAN_eV": -0.37, "final-state_part_in_r²SCAN_eV": 0.23}], "in_r²SCAN": {"bader_charge_without_and_with_the_hole_e": [2.45, 2.86], "correction_for_the_hole's_images_already_included_eV": 2.31}}], "agreement_of_the_functionals": {"shifts_whose_sign_they_agree_on": 2, "shifts_whose_sign_they_disagree_on": 0, "other_shifts_within_0.1_eV_of_zero_in_one_or_more": 1, "their_mean_span": "0.08 eV, or 30% of the shifts' mean size"}, "clean_face's_top_atoms'_binding_energies_in_r²SCAN_eV": ["Al bonded to 3 O, 0.0 Å deep: 79.04", "Al bonded to 6 O, 1.0 Å deep: 78.19", "Al bonded to 6 O, 1.3 Å deep: 78.65"], "structure": {"about": "In Å, with z along the outward normal. The atoms with lines are numbered, and the rest of the species and the slab's nearest atoms follow.", "cell_ang": [[12.576, 0.0, 0.0], [-6.288, 10.891, 0.0], [0.0, 0.0, 23.0]], "atoms": ["Si1 0.00 0.00 0.00", "C2 -1.73 0.65 -0.19", "Al3 0.21 -1.06 -2.88", "H 0.22 -1.07 -1.09", "C 0.20 -1.04 1.53", "H -0.54 -1.83 1.58", "H 0.08 -0.42 2.42", "H 1.19 -1.50 1.57", "H -2.44 -0.17 -0.25", "H -1.83 1.26 -1.08", "H -1.98 1.26 0.69", "C 1.33 1.27 -0.19", "H 1.25 2.01 0.61", "H 2.32 0.82 -0.14", "H 1.24 1.79 -1.15", "O 1.76 -1.64 -3.29", "O -0.06 0.58 -3.29", "O -1.07 -2.11 -3.29", "O 0.89 3.01 -3.27", "O -1.98 2.53 -3.27", "O 2.50 0.99 -3.27", "O -2.70 -0.09 -3.27", "Al -0.68 -3.63 -4.14", "Al 2.89 -0.54 -4.14", "Al -1.57 1.00 -4.15", "O -1.31 -0.42 -5.44", "O 0.42 -2.69 -5.44", "O 1.52 -0.05 -5.44", "O 0.83 -4.06 -3.27", "Al 1.99 -3.11 -4.42", "Al -2.47 -1.57 -4.42", "Al 1.11 1.52 -4.43", "Al 3.81 2.06 -3.18", "Al -4.28 0.50 -3.18", "Al -0.69 3.62 -3.22", "Al 0.21 -1.06 -6.29"]}, "run_times": ["the ground state of a slab in VASP, in PBEsol and then r²SCAN and then HSE06, with its answer to a field (154 atoms): 1,532 s on 16 vCPUs (AMD EPYC).", "a core hole of a slab in VASP, in PBEsol and then r²SCAN and then HSE06, 3 runs (154 atoms): 758 to 2,004 s each on 16 vCPUs (AMD EPYC, Intel Xeon)."]}